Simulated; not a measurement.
{"formula": "InSbSe2", "space_group": "R-3m", "property": "phonon spectrum", "method": {"name": "harmonic phonons by finite displacements in r²SCAN+rVV10", "program": "The DFT code for the forces and phonopy 4.13 for the interpolation, with our own scripts for the force constants and sums", "known_error": "In our tests on crystals that r²SCAN makes metals without moments, the entropy at 298 K was typically 2% from the measured one and at worst 13% too low (13 crystals), the highest optical frequency at Γ, without any longitudinal shift, typically 4% and at worst 14% (14), and the zone's boundary wasn't tested."}, "notes": ["The force constants are from frozen waves at 4 distinct wavevectors, on a superlattice that is at least 8 Å across.", "The electrons are smeared by 0.15 eV, which weakens any anomaly that comes from the Fermi surface.", "On a superlattice under 10 Å across the displacements may be off by 5% or more, since it has few of the long waves on which they rest.", "The sums over the modes are given whether or not the crystal survives to each temperature, and leave out anharmonicity, thermal expansion and the electrons' part.", "The k-points can move a metal's low modes far: in our tests a denser mesh raised one by half in one metal, and made a large imaginary one real in another.", "An instability that the Fermi surface causes between the calculated wavevectors could be missed, as could a weak one to a uniform strain.", "The Debye temperature is that of a Debye spectrum with the same mean frequency, and can lie far from the usual one, which rests on the sound waves.", "The dispersion's lines are in the reciprocal axes of the conventional cell, and run from Γ up to the wave that doubles the primitive cell. A point with * is interpolated, which is least sure for the lowest branches, and can make a real mode imaginary. On a superlattice under 10 Å across, a low mode with * can be off by half or more, as one was in our test of HfVGe.", "Wavevectors q are in the reciprocal axes of the conventional cell.", "The values leave out spin–orbit coupling."], "caution": "Some of these results are doubtful; see the notes after them.", "values": {"has_imaginary_modes": false, "highest_frequency_cm-1": 174, "optical_frequencies_at_gamma_cm-1": [13, 13, 59, 67, 67, 119, 119, 128, 144], "frequencies_at_zone_boundary_cm-1": {"q = (0, 1/2, 1)": [26, 31, 50, 51, 69, 77, 81, 94, 117, 118, 131, 136], "q = (0, 0, 3/2)": [36, 36, 52, 52, 56, 82, 100, 100, 115, 115, 136, 174], "q = (1/2, 0, 1/2)": [58, 58, 61, 63, 82, 91, 91, 98, 113, 114, 134, 148]}, "dispersion_cm-1": {"(ζ, 0, 0)": {"ζ = 0": [0, 0, 0, 13, 13, 59, 67, 67, 119, 119, 128, 144], "ζ = 3/8*": [48, 49, 58, 71, 75, 89, 90, 100, 107, 109, 124, 140], "ζ = 3/4*": [45, 47, 54, 66, 68, 91, 95, 99, 110, 120, 125, 142], "ζ = 9/8*": [33, 42, 52, 60, 61, 83, 87, 91, 115, 117, 124, 162], "ζ = 3/2": [26, 31, 50, 51, 69, 77, 81, 94, 117, 118, 131, 136]}, "(ζ, ζ, 0)": {"ζ = 0": [0, 0, 0, 13, 13, 59, 67, 67, 119, 119, 128, 144], "ζ = 1/6*": [32, 52, 58, 70, 78, 87, 94, 102, 104, 108, 115, 126], "ζ = 1/4*": [42, 64, 66, 71, 73, 89, 101, 103, 108, 115, 125, 125], "ζ = 1/3*": [49, 57, 68, 71, 90, 94, 103, 106, 110, 110, 115, 116], "ζ = 1/2": [26, 31, 50, 51, 69, 77, 81, 94, 117, 118, 131, 136]}, "(0, 0, ζ)": {"ζ = 0": [0, 0, 0, 13, 13, 59, 67, 67, 119, 119, 128, 144], "ζ = 3/8*": [12, 12, 20, 35, 35, 66, 66, 68, 120, 120, 122, 153], "ζ = 3/4*": [23, 23, 38, 57, 57, 69, 69, 81, 120, 121, 121, 165], "ζ = 9/8*": [32, 32, 51, 55, 55, 83, 89, 89, 119, 119, 130, 172], "ζ = 3/2": [36, 36, 52, 52, 56, 82, 100, 100, 115, 115, 136, 174]}}, "density_of_states": {"bin_width_cm-1": 10, "percent_of_modes": [0, 0, 1, 3, 7, 13, 10, 7, 9, 11, 11, 14, 7, 4, 2, 0, 0, 0]}, "mean_frequency_cm-1": 87, "mean_frequency_by_element_cm-1": {"In": 68, "Sb": 78, "Se": 101}, "debye_temperature_of_the_mean_frequency_K": 168, "widest_gap_cm-1": 0, "zero_point_energy_meV_per_atom": 16.3, "vibrational_free_energy_meV_per_atom": {"50 K": 15, "100 K": 6, "200 K": -26, "298 K": -71, "600 K": -252, "1000 K": -553}, "vibrational_entropy_J_per_K_mol_atoms": {"50 K": 9.5, "100 K": 22.6, "200 K": 38.6, "298 K": 48.3, "600 K": 65.6, "1000 K": 78.3}, "isochoric_heat_capacity_J_per_K_mol_atoms": {"50 K": 15.2, "100 K": 21.7, "200 K": 24.1, "298 K": 24.5, "600 K": 24.8, "1000 K": 24.9}, "isochoric_specific_heat_at_298_K_J_per_g_K": 0.249, "mean_on_site_force_constant_N_per_m": {"In": 34, "Sb": 53, "Se": 50}, "rms_displacement_along_one_axis_at_298_K_Å": {"In": 0.13, "Sb": 0.135, "Se": 0.109}, "rms_displacement_along_one_axis_at_0_K_Å": {"In": 0.048, "Sb": 0.047, "Se": 0.048}, "rms_displacement_by_axis_at_298_K_Å": {"In": {"c": 0.134, "perpendicular to c": 0.128}, "Sb": {"c": 0.137, "perpendicular to c": 0.134}, "Se": {"c": 0.114, "perpendicular to c": 0.107}}}, "structure": {"cell": {"a": 4.182, "c": 21.112}, "sites": [["In", "3a", 0, 0, 0], ["Sb", "3b", 0, 0, 0.5], ["Se", "6c", 0, 0, 0.2445]], "relaxed_in": "r²SCAN+rVV10", "starting_structure": "a calculated one from the Alexandria database"}, "ground_state": {"method": "r²SCAN+rVV10", "program": "dft", "energy_above_hull_meV_per_atom": 162, "magnetic_order": "none"}, "notes_on_the_results": {"notes": ["The zone's boundary is listed only where a wave doubles the cell. The softest mode there has 71% of its kinetic energy on Sb and 29% on Se, and moves the atoms mostly perpendicular to c. Sb moves furthest.", "The spectrum has no gap wider than 6 cm⁻¹.", "It's calculated as a metal, without LO–TO splitting, so if the real crystal has a gap, the top of each band of modes may be too low."]}, "run_times": {"this_property": ["r²SCAN+rVV10 single point (4 atoms, 1,568 k-points): 22 s on 4 vCPUs (AMD EPYC).", "r²SCAN+rVV10 single point, 18 runs: from 17 s (4 atoms, 1,568 k-points) to 50 s (8 atoms, 784 k-points) on 16 vCPUs (AMD EPYC), summing to 11 min.", "phonopy, phonon spectrum and thermal properties from given force constants (4 atoms): 1 s on 4 vCPUs (AMD EPYC).", "phonopy, phonon density of states from given force constants (4 atoms): 1 s on 4 vCPUs (AMD EPYC).", "phonopy, phonon dispersion from given force constants (4 atoms): 2 s on 4 vCPUs (AMD EPYC).", "Together these used 2.9 vCPU-hours."]}}